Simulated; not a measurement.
{"material": "amorphous SiO₂/largely crystalline HfO₂ with an oxide layer of 75% Ac and 25% Mg", "family": "dipole layers between amorphous silica and largely crystalline hafnia", "design": {"dopant": "Mg", "codopant": "Ac", "share": 75}, "added_cations_1e14_per_cm2": {"Ac": 5.44, "Mg": 1.81}, "method": "Learned potentials made this structure. NEP89 quenched the two films, and PET-MAD relaxed them, and then, with every mass set to 25 u, melted the middle of the stack at 5000 K, held it at 3200 K for 4.5 ps, cooled it to 1400 K in 9 ps and then to 100 K, and relaxed it. r²SCAN at 500 eV (PAW, Γ point, dipole correction) then relaxed it for up to 12 steps, towards 0.12 eV/Å. Atoms tagged 0 stayed where the potentials put them, and those tagged 2 moved as one body. The undoped stacks' and crystalline oxides' values were calculated beforehand in the DFT code, with the same PAW files. A threshold shift is the vacuum step of a blank, which is the same stack with a layer of HfO₂, less this stack's.", "check_against_measurements": "This method missed its check: for six elements, differences between mean shifts were 0.32 V off, where 0.25 was allowed and predicting no change gives 0.44. That supports a large change's direction, and not its size. The other quantities are unchecked. No measured shift was compared for Ac.", "limits": "There is no silicon channel, gate metal or fixed charge, and the layer was put at the interface by hand. The potentials have no explicit long-range electrostatics. PET-MAD's energies favour large dipoles more than r²SCAN's do, so it probably exaggerates differences between layers. The slab's free faces can set its gap. The melt's height is fixed by an assumed volume for each oxide, which the added thickness mostly repeats.", "note": "This is one small glass. Its step scatters from glass to glass by 0.6 to 1.2 V, depending on the layer, so only the mean of many is a prediction. A state's shares are as the DFT code divides it among the atoms, and another division would give other shares.", "zero_of_the_shifts": "The blank only adds HfO₂ to HfO₂, which should shift nothing, yet its vacuum step lies 0.26 ± 0.05 V from that of the stack with no layer, for an unknown cause. So the zero of these shifts is unsure by about that much, and those from the blank were mostly more negative than the measured ones.", "threshold_shift_of_all_cells_V": {"mean": -0.437, "standard_error": 0.076, "cells": 127, "mean_from_the_stack_with_no_layer": -0.168}, "r2SCAN": {"vacuum_step_hafnia_less_silica_eV": 0.085, "slab_gap_eV": 3.993, "highest_filled_state_shares": {"O": 0.94, "Si": 0.0, "Hf": 0.03, "Ac": 0.03, "Mg": 0.0}, "lowest_empty_state_shares": {"O": 0.63, "Si": 0.11, "Hf": 0.07, "Ac": 0.17, "Mg": 0.01}, "threshold_shift_V": -1.314, "largest_force_left_eV_per_angstrom": 0.218, "dopants": {"Ac": {"effective_coordination_number": 5.72, "oxygen_bond_angstrom": 2.549, "share_of_its_oxygens_on_Si": 0.41, "share_of_its_oxygens_on_Hf": 0.69}, "Mg": {"effective_coordination_number": 4.03, "oxygen_bond_angstrom": 2.029, "share_of_its_oxygens_on_Si": 0.25, "share_of_its_oxygens_on_Hf": 0.88}}, "Si_O_Si_bridges": 42, "oxygens_on_one_Si": 11, "O_O_bonds": 0}, "structure_from_the_learned_potentials": {"cell_angstrom": [10.5, 10.5, 30.0], "elements": "O Si O O Si Si O O O O O Si O Si O Si O O Si O O O O Si Si O Si O Si O Si O O O Si Si O O Si O O O Si O Si O Si Si Si O O O Si Si O O O Si O O O O O O O Si O O O O O O O O O Hf Hf O O O O O O O O Hf O O O O O O O Hf O O O O O O Hf Hf O O O O Hf O Hf Hf O O O Hf Hf O O O O Hf O O O Hf O Hf O O O Hf Hf Hf O Hf O Hf O Hf Hf Hf Hf O O Hf O Ac Ac O O O Ac Ac O Ac O O O Mg O Mg O Ac O", "tags": "1000001100100110001011011011110010101011100100010011000011100010000010102122111222221221122212122111122111111221111212211121222222222211112211111111111111111111111", "positions_angstrom": [[8.272, 9.427, 9.935], [5.124, 1.172, 6.511], [5.323, 3.706, 8.849], [8.865, 1.651, 6.214], [7.66, 2.62, 6.733], [10.136, 1.412, 7.184], [6.607, 9.25, 12.281], [3.332, 0.634, 10.713], [8.237, 4.099, 6.481], [4.528, 6.225, 8.855], [0.117, 8.526, 12.89], [8.641, 9.618, 8.341], [7.549, 8.554, 5.49], [5.399, 2.118, 12.137], [9.52, 3.009, 12.75], [0.167, 6.698, 8.875], [8.772, 8.165, 7.639], [3.753, 8.69, 9.316], [2.835, 9.958, 9.664], [9.89, 0.076, 8.063], [8.647, 4.2, 10.078], [4.99, 0.688, 12.712], [0.75, 8.021, 8.079], [10.016, 7.445, 11.882], [1.958, 0.418, 11.611], [2.434, 0.303, 8.375], [7.325, 8.572, 10.976], [8.365, 7.528, 11.729], [3.474, 4.388, 11.724], [3.191, 4.324, 10.132], [5.025, 7.752, 8.9], [9.002, 6.321, 5.671], [6.108, 1.963, 10.621], [10.246, 2.674, 8.213], [9.667, 1.623, 11.933], [6.013, 2.256, 9.046], [0.817, 1.563, 11.639], [3.163, 4.462, 7.452], [9.096, 2.877, 9.408], [4.507, 5.494, 12.17], [4.141, 8.697, 13.391], [3.552, 1.296, 6.131], [1.809, 5.321, 7.15], [2.208, 0.145, 13.172], [9.44, 5.14, 6.699], [1.423, 5.681, 8.703], [2.34, 0.419, 6.765], [1.229, 5.574, 13.341], [8.935, 7.883, 6.031], [7.305, 10.165, 7.617], [1.556, 9.611, 10.653], [10.287, 5.994, 12.604], [4.047, 4.688, 8.844], [1.264, 8.144, 6.53], [5.156, 1.198, 8.149], [0.493, 4.634, 6.429], [6.188, 7.872, 10.047], [5.367, 9.755, 13.298], [9.058, 1.63, 10.403], [9.471, 5.82, 8.177], [0.996, 1.225, 6.36], [10.416, 8.448, 5.626], [2.193, 6.854, 13.632], [2.024, 6.709, 6.283], [6.22, 2.295, 6.021], [6.49, 9.203, 6.568], [7.465, 2.416, 8.337], [5.609, 8.139, 7.424], [10.46, 7.224, 10.355], [2.268, 9.375, 6.243], [1.999, 4.504, 12.407], [5.518, 10.246, 5.834], [4.598, 4.818, 24.46], [2.644, 8.998, 15.915], [7.082, 10.066, 22.693], [8.557, 3.067, 24.08], [8.174, 0.975, 18.088], [5.805, 8.258, 20.794], [0.28, 3.245, 16.606], [1.832, 3.064, 22.694], [4.6, 8.316, 24.457], [7.079, 3.068, 22.697], [9.804, 3.075, 22.492], [4.6, 1.317, 24.458], [5.944, 10.084, 14.784], [5.967, 4.818, 22.987], [4.557, 10.069, 22.5], [4.682, 6.723, 15.702], [2.315, 5.168, 16.831], [1.832, 6.564, 22.696], [2.158, 1.312, 24.507], [9.852, 1.319, 24.446], [0.049, 5.684, 18.424], [0.719, 4.814, 22.979], [1.854, 7.958, 18.421], [7.412, 8.318, 24.508], [2.157, 4.811, 24.509], [0.565, 1.208, 20.87], [1.544, 2.733, 19.136], [4.327, 0.072, 19.213], [1.906, 8.873, 14.064], [0.722, 8.313, 22.977], [4.554, 6.569, 22.502], [0.634, 4.85, 20.887], [6.632, 2.232, 18.095], [8.62, 5.21, 15.752], [4.258, 5.424, 17.256], [5.186, 6.782, 18.387], [6.057, 10.13, 20.06], [0.722, 1.313, 22.976], [7.413, 1.316, 24.507], [3.094, 5.92, 19.936], [5.983, 1.511, 20.846], [10.095, 10.02, 20.323], [10.459, 3.092, 20.297], [2.158, 8.315, 24.508], [0.054, 7.46, 16.072], [7.081, 6.566, 22.698], [1.835, 10.064, 22.691], [2.163, 3.226, 17.303], [5.921, 4.75, 20.709], [4.021, 3.579, 18.215], [9.85, 4.819, 24.453], [6.882, 6.158, 15.625], [9.852, 8.315, 24.448], [8.558, 6.565, 24.081], [4.552, 3.072, 22.502], [9.805, 6.568, 22.492], [7.41, 4.816, 24.51], [3.303, 3.063, 24.086], [8.558, 10.065, 24.078], [5.969, 1.316, 22.986], [9.808, 10.067, 22.492], [3.304, 10.063, 24.084], [0.467, 8.262, 20.766], [4.925, 6.432, 20.378], [8.787, 2.664, 19.412], [1.205, 6.58, 19.758], [3.304, 6.563, 24.086], [5.97, 8.317, 22.985], [10.467, 5.398, 16.439], [7.218, 7.986, 16.169], [6.635, 6.305, 13.729], [0.911, 8.938, 17.023], [6.421, 2.854, 13.148], [3.66, 2.152, 20.238], [7.848, 4.706, 12.376], [5.784, 4.5, 16.3], [6.738, 10.028, 18.145], [0.452, 10.078, 15.215], [8.569, 9.494, 14.687], [5.818, 2.189, 15.867], [9.174, 0.452, 12.872], [4.971, 8.892, 16.89], [8.167, 0.986, 16.105], [0.777, 4.75, 14.62], [8.22, 10.46, 20.072], [6.903, 3.114, 19.954], [2.924, 2.118, 15.862], [4.482, 6.727, 13.647], [3.986, 2.897, 12.125], [0.8, 2.068, 14.522], [10.214, 10.17, 18.259]]}, "structure_after_r2SCAN": {"cell_angstrom": [10.5, 10.5, 30.0], "elements": "O Si O O Si Si O O O O O Si O Si O Si O O Si O O O O Si Si O Si O Si O Si O O O Si Si O O Si O O O Si O Si O Si Si Si O O O Si Si O O O Si O O O O O O O Si O O O O O O O O O Hf Hf O O O O O O O O Hf O O O O O O O Hf O O O O O O Hf Hf O O O O Hf O Hf Hf O O O Hf Hf O O O O Hf O O O Hf O Hf O O O Hf Hf Hf O Hf O Hf O Hf Hf Hf Hf O O Hf O Ac Ac O O O Ac Ac O Ac O O O Mg O Mg O Ac O", "tags": "1000001100100110001011011011110010101011100100010011000011100010000010102122111222221221122212122111122111111221111212211121222222222211112211111111111111111111111", "positions_angstrom": [[8.317, 9.355, 9.928], [5.124, 1.172, 6.511], [5.323, 3.706, 8.849], [8.865, 1.651, 6.214], [7.66, 2.62, 6.733], [10.136, 1.412, 7.184], [6.764, 9.084, 12.3], [3.285, 0.61, 10.699], [8.237, 4.099, 6.481], [4.528, 6.225, 8.855], [0.144, 8.288, 12.852], [8.641, 9.618, 8.341], [7.549, 8.554, 5.49], [5.422, 1.91, 12.132], [9.414, 2.87, 12.744], [0.167, 6.698, 8.875], [8.772, 8.165, 7.639], [3.753, 8.69, 9.316], [2.808, 9.938, 9.661], [9.89, 0.076, 8.063], [8.652, 4.181, 10.053], [5.024, 0.421, 12.549], [0.75, 8.021, 8.079], [10.043, 7.192, 11.882], [1.918, 0.362, 11.603], [2.434, 0.303, 8.375], [7.401, 8.448, 10.95], [8.394, 7.314, 11.639], [3.553, 4.252, 11.766], [3.243, 4.342, 10.167], [5.025, 7.752, 8.9], [9.002, 6.321, 5.671], [6.152, 1.91, 10.6], [10.246, 2.674, 8.213], [9.664, 1.521, 11.915], [6.013, 2.256, 9.046], [0.808, 1.526, 11.611], [3.163, 4.462, 7.452], [9.125, 2.852, 9.435], [4.673, 5.273, 12.265], [4.314, 8.444, 13.351], [3.552, 1.296, 6.131], [1.809, 5.321, 7.15], [2.176, -0.04, 13.116], [9.44, 5.14, 6.699], [1.423, 5.681, 8.703], [2.34, 0.419, 6.765], [1.236, 5.309, 13.394], [8.935, 7.883, 6.031], [7.305, 10.165, 7.617], [1.514, 9.575, 10.601], [10.306, 5.747, 12.595], [4.047, 4.688, 8.844], [1.264, 8.144, 6.53], [5.156, 1.198, 8.149], [0.493, 4.634, 6.429], [6.204, 7.854, 10.022], [5.475, 9.568, 13.271], [9.058, 1.562, 10.37], [9.471, 5.82, 8.177], [0.996, 1.225, 6.36], [10.416, 8.448, 5.626], [2.184, 6.605, 13.671], [2.024, 6.709, 6.283], [6.22, 2.295, 6.021], [6.49, 9.203, 6.568], [7.465, 2.416, 8.337], [5.609, 8.139, 7.424], [10.536, 7.143, 10.367], [2.268, 9.375, 6.243], [2.078, 4.34, 12.42], [5.518, 10.246, 5.834], [5.366, 4.146, 24.272], [2.905, 8.718, 15.757], [7.85, 9.395, 22.504], [9.325, 2.395, 23.891], [8.77, 0.514, 17.979], [6.575, 7.586, 20.597], [0.444, 2.896, 16.838], [2.601, 2.392, 22.505], [5.368, 7.644, 24.268], [7.848, 2.396, 22.508], [10.573, 2.404, 22.304], [5.369, 0.645, 24.268], [6.081, 9.944, 14.736], [6.736, 4.146, 22.798], [5.326, 9.397, 22.311], [4.775, 6.465, 15.838], [2.512, 4.722, 16.89], [2.601, 5.892, 22.507], [2.926, 0.64, 24.318], [10.62, 0.647, 24.257], [0.36, 5.452, 18.527], [1.487, 4.142, 22.79], [2.47, 7.442, 18.189], [8.18, 7.646, 24.319], [2.925, 4.14, 24.32], [1.253, 0.532, 20.721], [2.215, 1.974, 18.967], [4.952, -0.53, 19.122], [2.029, 8.642, 13.958], [1.49, 7.641, 22.788], [5.322, 5.897, 22.313], [1.525, 4.185, 20.66], [7.256, 1.864, 18.114], [8.735, 4.85, 16.131], [4.464, 5.022, 17.262], [6.136, 6.029, 18.113], [6.746, 9.506, 19.919], [1.491, 0.641, 22.787], [8.181, 0.644, 24.318], [3.93, 5.384, 19.418], [6.729, 0.859, 20.698], [10.738, 9.395, 20.175], [11.212, 2.426, 20.171], [2.926, 7.643, 24.319], [0.268, 6.987, 16.103], [7.85, 5.895, 22.509], [2.603, 9.392, 22.502], [2.437, 2.711, 17.134], [6.642, 4.087, 20.55], [4.438, 2.944, 17.748], [10.619, 4.147, 24.264], [7.072, 5.884, 15.926], [10.621, 7.644, 24.259], [9.326, 5.893, 23.892], [5.321, 2.4, 22.313], [10.573, 5.896, 22.303], [8.179, 4.145, 24.322], [4.071, 2.391, 23.897], [9.327, 9.393, 23.889], [6.738, 0.644, 22.797], [10.576, 9.396, 22.303], [4.073, 9.391, 23.895], [1.209, 7.659, 20.602], [5.779, 5.803, 20.085], [9.51, 2.0, 19.381], [1.871, 6.038, 19.554], [4.073, 5.891, 23.897], [6.739, 7.645, 22.796], [10.654, 4.989, 16.565], [7.378, 7.799, 16.136], [6.854, 6.085, 13.974], [1.277, 8.427, 16.909], [6.444, 2.556, 13.188], [4.49, 1.716, 19.913], [7.698, 4.549, 12.386], [5.87, 4.191, 16.023], [7.297, 9.665, 17.988], [0.592, 9.53, 15.176], [8.689, 9.064, 14.566], [6.283, 1.944, 15.905], [9.29, 0.287, 12.836], [5.158, 8.647, 16.857], [8.802, 0.696, 15.992], [0.777, 4.436, 14.649], [8.856, 9.78, 19.944], [7.712, 2.506, 19.98], [2.712, 1.565, 15.64], [4.713, 6.478, 13.801], [4.051, 2.736, 12.052], [0.455, 1.617, 14.698], [10.774, 9.738, 18.146]]}, "run_times": ["melt and quench of 2 cells with the learned potential PET-MAD, 64 runs (163 atoms): 2,132 to 4,833 s each on 4 vCPUs (AMD EPYC, Intel Xeon).", "r²SCAN relaxation, 127 runs (163 atoms): 269 to 2,180 s each on 16 vCPUs (AMD EPYC, Intel Xeon).", "HSE06 single point, 4 runs (163 atoms): 701 to 1,604 s each on 16 vCPUs (AMD EPYC, Intel Xeon)."]}